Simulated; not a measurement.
{"formula": "VNi3", "space_group": "I4/mmm", "property": "relaxed structure and ground state", "method": {"name": "rVV10", "program": "VASP 6.6.1", "in_general": "The crystal is relaxed with density functional theory in VASP, a plane-wave PAW code, using rVV10, a nonlocal van der Waals functional, with spin. DFT starts from a learned potential's guess (PET-MAD or PET-OMat) where that lies near the starting structure, and from the starting structure too where the guess goes far. A few collinear magnetic orders are tried wherever a moment survives, and the relaxation keeps the starting symmetry unless such an order lowers it. All this is at 0 K, for perfectly ordered crystals, without zero-point energy, spin–orbit coupling or a Hubbard U. VASP gives the energies, forces and stresses, and our own optimiser moves the atoms and the cell, with the stress corrected for the finite cutoff."}, "values": {"volume_Å3_per_atom": 11.4, "density_g_per_cm3": 8.27, "formation_energy_eV_per_atom": -0.246, "band_gap_eV": 0.0, "magnetic_order": "none"}, "structure": {"cell": {"a": 3.547, "c": 7.247}, "sites": [["V", "2a", 0, 0, 0], ["Ni", "2b", 0, 0, 0.5], ["Ni", "4d", 0, 0.5, 0.25]], "relaxed_in": "rVV10", "starting_structure": "a measured one from the Crystallography Open Database", "before_relaxation": {"space_group": "I4/mmm", "cell": {"a": 3.54, "c": 7.22}, "sites": [["V", "2a", 0, 0, 0], ["Ni", "2b", 0, 0, 0.5], ["Ni", "4d", 0, 0.5, 0.25]]}}, "measured": ["Measured at an unlisted temperature: a = 3.540 Å and c = 7.220 Å (High Temp. Alloys: Theory Des., Conf. Proc., page 115, 1984; COD 1537762). The relaxed volume is 0.8% larger."], "notes_on_the_results": {"notes": ["Relaxed VNi₃: space group I4/mmm, 4 atoms in the primitive cell, 11.40 Å³ per atom, 8.27 g/cm³", "Neighbours: V has 12 Ni (4 at 2.51 and 8 at 2.54 Å) [cuboctahedron]. Ni1 has 4 V at 2.51 Å and 8 Ni at 2.54 Å [cuboctahedron]. Ni2 has 8 Ni (4 at 2.51 and 4 at 2.54 Å) and 4 V at 2.54 Å [cuboctahedron]. The shortest V–V distance is 3.55 Å.", "Formation energy: −0.246 eV per atom, from bcc V (space group Im-3m) and ferromagnetic fcc Ni (space group Fm-3m).", "Magnetism: no moments. No lower state came from starting with parallel or opposed spins.", "Band gap (rVV10): none, so it is a metal. The density of states at the Fermi level, averaged over about 0.1 eV, is 0.65 per eV per atom."]}, "run_times": {"this_calculation": ["VASP, rVV10 single point, 8 runs (light settings): from 36 s (4 atoms, 5×5×5 k-mesh, spin-polarised) to 6.7 min (8 atoms, 300 k-points, spin-polarised) on 16 vCPUs, summing to 16 min.", "The learned potential PET-OMat, finite-difference Hessian to precondition DFT's relaxation, 2 runs (4 atoms): 9 s each on 4 vCPUs (AMD EPYC).", "VASP, rVV10 relaxation, 2 runs (4 atoms): 2.2 min (400 k-points, 3 steps) and 7.9 min (15×15×15 k-mesh, 4 steps) on 16 vCPUs (AMD EPYC).", "VASP, rVV10 single point with band energies (4 atoms, 972 k-points, bands at 210 k-points): 68 s on 16 vCPUs (AMD EPYC).", "Together these used 7.3 vCPU-hours."]}}